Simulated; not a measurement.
{"formula": "K2Li2TeSe", "space_group": "P4mm", "property": "band gap", "method": {"name": "HSE06, without phonons or spin–orbit coupling, but for the values that name the coupling", "program": "dft", "known_error": "In our tests on 150 semiconductors to which it gave 1 to 4 eV, HSE06 missed the measured gap by 0.3 eV on average, and was up to about 1 eV too narrow in ionic ones."}, "notes": ["The change that spin–orbit coupling makes to the gap is from HSE06 made self-consistent with it.", "In our tests on 16 gaps under 4 eV, HSE06 with the coupling was 0.2 eV narrower than measured on average, and it can be 1 eV narrower in an ionic crystal."], "structure": {"cell": {"a": 4.635, "c": 7.448}, "sites": [["K", "1a", 0, 0, 0], ["K", "1b", 0.5, 0.5, 0.32], ["Li", "2c", 0.5, 0, 0.6828], ["Te", "1a", 0, 0, 0.4715], ["Se", "1b", 0.5, 0.5, 0.866]], "relaxed_in": "r²SCAN+rVV10", "starting_structure": "a calculated one from the Open Quantum Materials Database"}, "values": {"band_gap_eV": 3.32, "gap_type": "direct", "valence_top_at": "Γ", "conduction_bottom_at": "Γ", "least_direct_gap_eV": 3.32, "band_gap_with_spin_orbit_eV": 3.09, "least_direct_gap_with_spin_orbit_eV": 3.09}, "ground_state": {"method": "r²SCAN+rVV10", "program": "dft", "energy_above_hull_meV_per_atom": 15, "band_gap_eV": 3.0, "band_gap_with_spin_orbit_eV": 2.79, "magnetic_order": "none"}, "notes_on_the_results": {"notes": ["The valence bands are as high at Z, to within 0.01 eV."]}, "run_times": {"this_property": ["HSE06 single point with band energies (6 atoms, 75 k-points, bands at 3 k-points): 7 s on 16 vCPUs (AMD EPYC).", "HSE06 single point (6 atoms, 32 k-points): 16 s on 16 vCPUs (Intel Xeon).", "HSE06+SOC single point (6 atoms, 32 k-points): 15 s on 16 vCPUs (AMD EPYC).", "Together these used 10 vCPU-minutes."]}}